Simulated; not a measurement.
{"formula": "Rb6BrCl5", "space_group": "C2/m", "property": "Bader charges", "method": {"name": "r²SCAN+rVV10, with Bader's analysis of the density", "program": "our DFT code", "known_error": "In our tests on over 100 crystals, our DFT code's and VASP's mean charges of an element differed by 0.01 e in the median, and by about 0.3 e at most, in perchlorates, where our DFT code's match a calculation with all the electrons."}, "notes": ["A Bader charge is not an oxidation state: in a salt it's usually smaller, and in an alloy it also counts how the atoms share the space.", "Our own script averages the atoms' charges, and gives any maximum of the density on a bond between two like atoms of a non-metal or metalloid to those atoms.", "The remaining notes are on the crystal's structure and ground state.", "The gap of a halide in r²SCAN+rVV10 is typically 25 to 35% too narrow, by our tests."], "structure": {"cell": {"a": 8.083, "b": 13.996, "c": 8.08, "beta": 109.49}, "sites": [["Rb", "4i", 0.2564, 0, 0.7461], ["Rb", "8j", 0.2447, 0.3294, 0.746], ["Br", "2a", 0, 0, 0], ["Cl", "2d", 0, 0.5, 0.5], ["Cl", "4g", 0, 0.333, 0], ["Cl", "4h", 0, 0.1645, 0.5]], "relaxed_in": "r²SCAN+rVV10", "starting_structure": "a calculated one from the Alexandria database"}, "values": {"mean_charges_e": {"Rb": 0.85, "Br": -0.83, "Cl": -0.85}, "mean_basin_volumes_Å3": {"Rb": 29.0, "Br": 46.9, "Cl": 40.3}}, "ground_state": {"method": "r²SCAN+rVV10", "program": "our DFT code", "energy_above_hull_meV_per_atom": 7, "magnetic_order": "none"}, "run_times": {"this_property": ["Our DFT code, r²SCAN+rVV10 single point with Bader charges (12 atoms, 96 k-points): 11 s on 16 vCPUs (AMD EPYC)."]}}